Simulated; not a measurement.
{"step": "CHCHCCHCO* → CHCHCCHC* + O*", "face": "Ir(100)", "about": "Part of a network of reactions for the thermal atomic layer deposition of Ir on itself. The slab was cut from the crystal at rev-vdW-DF2's lattice (a = 3.859 Å), and is 7.7 Å thick, with its lowest 60% of atoms held. In rev-vdW-DF2 its surface energy is 22% above that of the lowest face that was tried, (111). In rev-vdW-DF2's tests of this slab with Cl, CO and an adatom, a finer k-mesh than the energies' moved an energy of adsorption by up to 0.009 eV (0.5%), a wider cell (where the site was the same) by 0.02 eV (0.9%), and more held layers by 0.06 eV (3.3%), where the percentages are of those energies' mean size. This face is as it was cut. A real clean Ir(100) takes on a denser, nearly hexagonal top layer, which many adsorbates undo, and which wasn't calculated.", "method": "Plane-wave PAW DFT in our DFT code. rev-vdW-DF2 made the structures and vibrations, from starts that learned potentials proposed, and r²SCAN+rVV10, optB88-vdW and RPBE are single points on those structures. optB88-vdW is close kin to rev-vdW-DF2, so their agreement shows little, and RPBE has no dispersion, so it binds large fragments too weakly. A star marks what is adsorbed. Each fragment is alone in its cell on a clean face, where a film that grows is crowded and rough. Energies are electronic, with no zero-point energy unless they say so. The slab is Ir80, with its lowest 48 atoms held, in a cell of 1.19 nm² by 25 Å, with a dipole correction. Its k-mesh is 2×2 shifted for structures and 3×3 shifted for energies, which are extrapolated from a Gaussian smearing of 0.2 eV. Each energy had a search for lower electronic states. rev-vdW-DF2's also tested for a magnet, and the other methods have spin only where it found one. Wavenumbers are with the slab held still, so by the reduced mass the stretch of a bond to one of its atoms is too low, by up to about half where that atom is much the lighter. Reactants and products are each at their lowest found, and apart, from runs that aren't among those timed here. Atoms count as bonded within 1.22 times the sum of their covalent radii plus 0.1 Å, and hollows of different stacking aren't told apart.", "search": "The learned potential PET-MAD began 18 scans and 40 guesses with the bonds half made, and refined the lowest, which it also tried at 24 other places. Another learned potential climbed from 32 copies of the lowest tops. DFT tried 3 of the lowest paths, and a lower one may exist. Moves between sites and conformers are taken to be faster than the step. One calculator jumped between all these structures, which is the likely cause of any warning on its trajectory's energy.", "known_errors": ["Against 15 barriers of small molecules on Ru, Rh, Ir and NiAl, derived from measurements (three are those of functionals that match molecular beams, one of them RPBE), the mean absolute error was 0.41 eV (46% of the mean size) in rev-vdW-DF2, 0.50 (55%) in r²SCAN+rVV10, 0.35 (39%) in optB88-vdW and 0.16 (18%) in RPBE. On average rev-vdW-DF2 put the 7 from the gas 0.56 eV (77%) too low, the 5 splittings on the surface 0.29 eV (31%) too low and the 3 recombinations 0.28 eV (22%) too high. In rev-vdW-DF2, 29 differences between them of over 0.2 eV (0.87 on average) were 58% off, and 86% had the right sign. So rev-vdW-DF2 missed our pass mark (0.2 eV and 25%, with differences under 50% off and 85% right in sign). RPBE met it. Trends between faces are barely tested. No measured case had a halogen, a precursor or a large ligand, or was on Mo or a silicide.", "A random 162 steps were searched again on PET-MAD alone, about three times as hard and from another seed. In rev-vdW-DF2 its top was over 0.1 eV lower (about 14% of a typical barrier) in 24, and that much higher in 11. Only 10 of the lower ones were converged saddles that lead to the products, and those were at most 0.5 eV lower.", "As a test of the program alone, VASP made r²SCAN+rVV10 single points on the same structures for 1099 steps of smaller fragments without spin. Its barriers differed from our DFT code's by a mean 0.004 eV (0.6% of their mean size), and by at most 0.03."], "outcome": "The top is a saddle that was converged on DFT's forces, with a negative curvature along its mode. DFT relaxations from its two sides gave the structures before and after it. Those could stop at 0.05 eV/Å, so either may be a shelf and no true minimum.", "top_above_the_reactants_eV": {"rev-vdW-DF2": 1.09, "r²SCAN+rVV10": 1.09, "optB88-vdW": 1.1, "RPBE": 1.29, "range": "0.20 eV, 18% of their mean size (0.01 eV without RPBE)"}, "reaction_energy_eV": {"rev-vdW-DF2": 0.2, "r²SCAN+rVV10": 0.11, "optB88-vdW": 0.18, "RPBE": 0.39, "range": "0.28 eV, 127% of their mean size (0.09 eV without RPBE)", "signs": "agree"}, "rates": {"about": "By transition-state theory, at kT/h over the highest in free energy of the top and the two sides, with no tunnelling, diffusion or count of equivalent paths. Where two fragments meet, a constant is per site, and is to be multiplied by both coverages. The adsorbate's atoms vibrate harmonically on a rigid slab, with imaginary modes and those under 50 cm⁻¹ raised to that, which understates the entropy of what is loosely bound.", "°C": [200, 300, 400], "forward": {"rev-vdW-DF2_zero_point_change_to_the_top_eV": -0.05, "rev-vdW-DF2_prefactor_over_the_top_at_300_°C_per_s": "1.3e+12", "log10_rate_constant_per_s": {"rev-vdW-DF2": [1.0, 2.9, 4.3], "r²SCAN+rVV10": [1.0, 2.9, 4.3], "optB88-vdW": [0.8, 2.8, 4.2], "RPBE": [-1.1, 1.2, 2.8], "range": [2.1, 1.7, 1.5], "range_without_RPBE": [0.2, 0.1, 0.1]}}, "backward": {"rev-vdW-DF2_zero_point_change_to_the_top_eV": -0.03, "rev-vdW-DF2_prefactor_over_the_top_at_300_°C_per_s": "3.9e+12", "log10_rate_constant_per_s": {"rev-vdW-DF2": [3.3, 5.0, 6.1], "r²SCAN+rVV10": [2.4, 4.2, 5.5], "optB88-vdW": [3.0, 4.7, 5.9], "RPBE": [3.2, 4.9, 6.1], "range": [0.9, 0.8, 0.6], "range_without_RPBE": [0.9, 0.8, 0.6]}}}, "in_rev-vdW-DF2": {"apart": {"CHCHCCHCO*": "C to 2 Ir (×3); C to 1 Ir (×2)", "CHCHCCHC*": "C to 2 Ir (×3); C to 1 Ir", "O*": "O to 2 Ir"}, "along_the_path": {"before": {"eV_against_the_top_on_the_structures_mesh": -0.83, "parting_C8–O9_Å": 1.3, "bonded": "C to 2 Ir (×3); C to 1 Ir (×2); O to 1 Ir"}, "top": {"eV_against_the_top_on_the_structures_mesh": 0.0, "parting_C8–O9_Å": 2.02, "bonded": "C to 2 Ir (×3); C to 1 Ir (×2); O to 2 Ir"}, "after": {"eV_against_the_top_on_the_structures_mesh": -0.57, "parting_C8–O9_Å": 3.09, "bonded": "C to 2 Ir (×3); C to 1 Ir (×2); O to 2 Ir"}}, "at_the_top": {"bonds_to_the_slab_Å": {"C1–Ir(s)": [2.04, 2.14], "C3–Ir(s)": [2.39], "C5–Ir(s)": [2.02, 2.17], "C6–Ir(s)": [2.17], "C8–Ir(s)": [1.9, 2.1], "O9–Ir(s)": [2.02, 2.03]}, "own_bonds_Å": {"C1–H2": 1.1, "C1–C3": 1.43, "C3–H4": 1.1, "C3–C5": 1.47, "C5–C6": 1.45, "C6–H7": 1.09, "C6–C8": 1.43}, "bader_charge_e": -1.21, "bader_charges_e": {"C1": -0.24, "H2": 0.07, "C3": -0.07, "H4": 0.07, "C5": -0.22, "C6": -0.02, "H7": 0.1, "C8": -0.18, "O9": -0.73}, "work_function_eV": {"clean": 5.81, "with_it": 5.16}, "d_band_centre_of_the_bonded_atoms_when_clean_eV": -2.02, "largest_move_of_a_slab_atom_Å": 0.19, "wavenumbers_cm-1": "376i 202 252 292 346 374 382 401 450 515 525 536 571 655 770 849 871 954 1068 1143 1179 1207 1281 1323 3017 3034 3045", "structure_Å": "C1 0.00 0.00 1.64; H2 -0.05 0.86 2.32; C3 -0.68 -1.19 2.03; H4 -1.38 -1.16 2.87; C5 -0.21 -2.52 1.61; C6 0.96 -3.18 2.16; H7 1.51 -2.71 2.99; C8 1.51 -4.25 1.41; O9 3.53 -4.15 1.48; Ir(s) -1.51 -0.02 0.12; Ir(s) 1.30 0.01 0.06; Ir(s) -1.50 -2.83 0.09; Ir(s) 1.34 -2.63 0.09; Ir(s) 1.24 -5.59 0.09; Ir(s) 3.99 -5.55 0.10; Ir(s) 4.00 -2.75 0.08"}}, "run_times": ["a search for a fragment's poses with the learned potential PET-MAD (89 atoms): 533 s on 16 vCPUs (AMD EPYC).", "a search for a step's saddles with the learned potential PET-MAD (89 atoms): 411 s on 16 vCPUs (AMD EPYC).", "rev-vdW-DF2 search for a saddle and its ends in our DFT code, with the learned potential PET-MAD choosing the steps (89 atoms): 1,309 s on 16 vCPUs (Intel Xeon).", "rev-vdW-DF2 relaxation of a slab in our DFT code (80 atoms): 58 s on 16 vCPUs (Intel Xeon).", "rev-vdW-DF2 single point on a slab in our DFT code, with a search for lower electronic states, 3 runs (80 to 89 atoms): 29 to 641 s each on 16 vCPUs (AMD EPYC).", "r²SCAN+rVV10 single point on a slab in our DFT code, with a search for lower electronic states, 2 runs (80 to 89 atoms): 193 to 529 s each on 16 vCPUs (AMD EPYC, Intel Xeon).", "optB88-vdW single point on a slab in our DFT code, with a search for lower electronic states, 2 runs (80 to 89 atoms): 49 to 96 s each on 16 vCPUs (AMD EPYC).", "RPBE single point on a slab in our DFT code, with a search for lower electronic states, 2 runs (80 to 89 atoms): 56 to 227 s each on 16 vCPUs (AMD EPYC, Intel Xeon).", "searches for saddles and their ends with a learned potential, and not DFT (89 atoms): 5 s on one shared H100.", "rev-vdW-DF2 force constants of an adsorbate by finite differences in our DFT code, 2 runs (89 atoms): 1,725 to 1,811 s each on 16 vCPUs (Intel Xeon)."]}